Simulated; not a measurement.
{"formula": "Pd3Tl2S2", "space_group": "R-3m", "property": "plasma frequency and Fermi velocity", "method": {"name": "r²SCAN", "program": "The DFT code and BoltzTraP2 26.3.1", "known_error": "In our tests on 28 metals, its plasma frequencies missed the measured ones by 13% in the median and were mostly too high, most of all in the magnets Fe and FeSn, at 1.7 and 2.6 times the measured."}, "notes": ["BoltzTraP2 interpolated the bands from 417 irreducible k-points. The sums over the Fermi surface are at 300 K, without spin–orbit coupling. The plasma frequency is Drude's, unscreened. All electrons are taken to have one mean free path λ, which isn't calculated. Correlations that make electrons heavier are left out."], "values": {"plasma_frequency_eV": 2.77, "rms_fermi_velocity_1e5_m_per_s": 3.54, "resistivity_times_mean_free_path_1e-16_ohm_m2": 25.7, "lowest_plasma_frequency_eV": 2.6, "highest_plasma_frequency_eV": 2.85, "resistivity_times_mean_free_path_along_best_axis_1e-16_ohm_m2": 25.5, "resistivity_times_mean_free_path_along_worst_axis_1e-16_ohm_m2": 25.8}, "structure": {"cell": {"a": 5.887, "c": 14.14}, "sites": [["Pd", "9d", 0.5, 0, 0.5], ["Tl", "3a", 0, 0, 0], ["Tl", "3b", 0, 0, 0.5], ["S", "6c", 0, 0, 0.2802]], "relaxed_in": "r²SCAN", "starting_structure": "a calculated one from the Materials Project"}, "ground_state": {"method": "r²SCAN", "program": "dft", "energy_above_hull_meV_per_atom": 0, "magnetic_order": "none"}, "notes_on_the_results": {"notes": ["The plasma frequency is 2.85 eV in the ab plane and 2.60 along c, with a root mean square of 2.77. On their own k-mesh, these sums have 0.47 states per eV and atom at the Fermi level.", "The resistivity times λ is 25.8 × 10⁻¹⁶ Ω m² in the ab plane and 25.5 along c, with a harmonic mean of 25.7."]}, "run_times": {"this_property": ["r²SCAN single point with band energies, 2 runs (7 atoms, 7×7×7 k-mesh): 11 s (bands at 65 k-points) and 18 s (bands at 189 k-points) on 4 vCPUs (AMD EPYC).", "r²SCAN single point with band energies, 3 runs (7 atoms, 7×7×7 k-mesh): from 9 s (bands at 320 k-points) to 12 s (bands at 417 k-points) on 16 vCPUs (AMD EPYC), summing to 31 s.", "BoltzTraP2, band interpolation and Boltzmann transport, 3 runs (7 atoms, 5 bands): from 7 s (65 irreducible k-points) to 8 s (417 irreducible k-points) on 4 vCPUs (AMD EPYC), summing to 23 s.", "Together these used 12 vCPU-minutes."]}}